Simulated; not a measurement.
{"material": "Sc on BeTe(001)", "family": "semiconductors under one contact", "design": {"semiconductor": "BeTe", "face": "(001)", "contact": "Sc"}, "name": "Sc on BeTe(001)", "semiconductor": "BeTe", "semiconductor_face": "(001)", "contact": "Sc", "contact_structure": "hcp", "contact_space_group": "P6_3/mmc", "spin": "none, so any magnetic order is left out", "terminating_element": null, "segregated_element": null, "method": "Periodic cells of alternating semiconductor and contact, each with two interfaces and its own orientation of the contact, which takes the strain. The learned potential PET-MAD chose each cell's endings and arrangement. Our DFT code then relaxed all but the semiconductor's middle in r²SCAN (PAW, 480 eV). A barrier joins r²SCAN's Fermi level to the bulk's HSE06 band edges through the electrostatic potential in that middle, with spin–orbit coupling in the valence edge. It and the interface energy are means of the cell's two interfaces. The interface energy is against the bulk semiconductor and the strained contact, whose strain energy is the learned potential's, at the chemical potentials given, which are in the middle of any range that is left free, and against the pure element for any added atoms. That with no reservoir has each cell at the potentials that favour it least, of those that the two crystals allow. A relaxation has settled once its forces are under 0.12 eV/Å and the next step promises under 0.03 eV, or once they are under 0.35 eV/Å and two steps have gained under 0.03 eV.", "check_against_measurements": {"summary": "The calculated electron barriers were compared with 84 published values, for cleanly laid metals and a few silicides on 16 semiconductors, and their difference between two semiconductors under one contact was 0.42 eV off (root mean square), or 0.38 eV without two partly finished cases. Diamond, SiC, GaN and ZnO were then set aside, as their barriers had been 0.6 to 1.2 eV off in separate checks of changing the contact, and on the other eleven it was 0.30 eV off, against 0.58 eV for predicting none, with barriers that were 0.16 eV too low on average, and nearly 0.4 eV on ZnS, ZnTe and CdTe. The difference between two contacts on one III–V crystal was worse than predicting none, and so was that between two nitrides or other such compounds on Si or Ge. On Ge, counting a later comparison, six of the seven contacts that were calculated under 0.35 eV measure 0.49 to 0.60. The ordered alloys, InAs, GaSb, AlSb, AlP, BP, BAs, BeTe, CdSe, the polar faces of CdS, compound contacts on any of these but Si and Ge, hole barriers, interface energies and the effect of changing the face are unchecked.", "properties": {"electron barrier": {"bar": "missed, with an error in a change of 0.42 eV, against a bar of 0.40 and 1.50 for predicting no change, once two partly finished cases are counted", "least_change_taken_as_resolved": "0.45 eV"}}, "failed": {"a barrier's change between two contacts on one III–V crystal": "an error in a change of 0.22 eV, against a bar of 0.40 and 0.17 for predicting no change", "a barrier's change between two nitrides or other such compounds on Si or Ge": "an error in a change of 0.36 eV, against a bar of 0.40 and 0.26 for predicting no change"}}, "notes": ["every interface is clean and at 0 K; the search lets the outer 3 to 4 Å of each crystal mix, which for a reactive metal can take up most or all of the contact, as that may be only 11 Å thick", "the search is short and can miss the lowest arrangement, and the barriers have no image lowering or band bending", "the k-mesh is shifted to leave out the zone's centre, so states at a band's very edge aren't sampled; a negative barrier means that the Fermi level lies in the band, and its size is rough", "VASP supplied the band edges' small steps from the k-mesh to the true extrema, and the spin–orbit shift"], "caution": "Some of these results are doubtful; see the notes after them.", "electron_barrier_eV": 0.48, "hole_barrier_eV": 1.93, "hse06_band_gap_eV": 2.41, "interface_energy_J_per_m2": -1.73, "interface_energy_with_no_reservoir_J_per_m2": -1.19, "values_are": "means over the cells", "cells_without_a_result": 0, "barrier_standard_error_eV": 0.18, "barrier_standard_error_is": "from the difference between a cell's two interfaces", "chemical_potentials_against_the_elements_eV": {"Be": -0.47, "Te": -0.47, "Sc": 0.0}, "cells": [{"contact_face": "(0001)", "contact_strains_percent": [2.0, -1.8], "area_angstrom2": 48.1, "formula": "Be22Sc27Te29", "electron_barrier_eV": 0.48, "hole_barrier_eV": 1.93, "interface_energy_J_per_m2": -1.73, "rough_electron_barriers_at_the_semiconductors_upper_and_lower_faces_from_the_field_in_its_middle_eV": [0.65, 0.3], "k_mesh": [6, 4, 1], "largest_force_eV_per_angstrom": 0.083, "relaxation_settled": true, "thickest_mixed_layer_angstrom": 2.9, "contact_atoms": 27, "contact_atoms_over_3.6_angstrom_from_the_semiconductors": 10, "structure_from_the_learned_potential": {"lattice_angstrom": [[4.002, 4.002, 0.0], [-8.005, 4.002, 0.0], [-2.023, 2.066, 38.969]], "species": ["Sc", "Sc", "Sc", "Sc", "Sc", "Te", "Te", "Te", "Sc", "Sc", "Sc", "Be", "Sc", "Te", "Te", "Te", "Be", "Be", "Be", "Te", "Te", "Te", "Be", "Be", "Be", "Te", "Te", "Te", "Be", "Be", "Be", "Te", "Te", "Te", "Be", "Be", "Be", "Te", "Te", "Te", "Be", "Be", "Be", "Te", "Te", "Te", "Be", "Be", "Be", "Te", "Te", "Te", "Be", "Be", "Be", "Te", "Te", "Te", "Sc", "Sc", "Sc", "Te", "Te", "Sc", "Sc", "Sc", "Sc", "Sc", "Sc", "Sc", "Sc", "Sc", "Sc", "Sc", "Sc", "Sc", "Sc", "Sc"], "cartesian_positions_angstrom": [[-3.172, 7.28, -14.662], [-0.733, 4.763, -14.644], [-1.636, 1.671, -14.532], [1.758, 2.346, -14.535], [-3.95, 4.028, -14.524], [-3.797, 2.066, -12.211], [-4.105, 5.968, -12.211], [0.052, 2.0, -12.098], [-1.892, 4.162, -11.512], [-5.998, 3.853, -11.499], [2.043, 4.013, -11.449], [-1.983, 6.002, -9.713], [0.01, 2.007, -9.229], [2.005, 4.009, -8.548], [-2.035, 3.976, -8.513], [-5.977, 4.02, -8.5], [0.009, 4.068, -7.074], [-4.018, 7.941, -7.065], [-4.003, 4.001, -7.031], [-3.999, 5.988, -5.662], [0.002, 2.002, -5.712], [-0.001, 6.015, -5.663], [-2.001, 2.001, -4.245], [-2.001, 6.004, -4.245], [2.001, 2.001, -4.245], [-2.001, 4.002, -2.83], [-6.004, 4.002, -2.83], [2.001, 4.002, -2.83], [0.0, 0.0, -1.415], [0.0, 4.002, -1.415], [-4.002, 4.002, -1.415], [0.0, 2.001, 0.0], [0.0, 6.004, 0.0], [-4.002, 6.004, 0.0], [-2.001, 6.004, 1.415], [2.001, 2.001, 1.415], [-2.001, 2.001, 1.415], [-6.004, 4.002, 2.83], [2.001, 4.002, 2.83], [-2.001, 4.002, 2.83], [0.0, 4.002, 4.245], [-4.002, 4.002, 4.245], [0.0, 0.0, 4.245], [-0.003, 6.014, 5.668], [-4.004, 6.0, 5.684], [-0.002, 1.991, 5.674], [-1.996, 5.998, 7.066], [-2.011, 1.999, 7.059], [1.996, 2.017, 7.07], [-1.944, 4.009, 8.471], [1.937, 3.992, 8.489], [-6.019, 4.007, 8.526], [-3.864, 3.969, 9.848], [3.848, 4.019, 9.893], [-0.013, 3.957, 9.966], [-3.916, 1.994, 11.288], [-4.062, 6.015, 11.393], [-0.12, 1.944, 11.501], [-6.003, 3.897, 11.586], [1.988, 2.581, 13.678], [-2.301, 1.916, 13.777], [-5.463, 3.871, 14.38], [-0.498, 4.103, 14.463], [0.549, 0.735, 16.415], [-4.224, 5.502, 16.559], [1.53, 3.975, 16.632], [-0.83, 6.206, 16.65], [-1.75, 3.075, 16.878], [-3.623, 3.684, 19.204], [-0.35, 4.483, 19.269], [1.994, 2.03, 19.126], [-2.807, 6.86, 19.095], [-1.151, 1.24, 19.243], [-0.932, 6.318, 21.841], [-1.756, 3.152, 21.831], [0.694, 0.713, 21.829], [-4.161, 5.52, 21.805], [1.485, 3.9, 21.821]]}, "structure_relaxed_in_r2scan": {"lattice_angstrom": [[4.002, 4.002, 0.0], [-8.005, 4.002, 0.0], [-2.016, 2.039, 38.913]], "species": ["Sc", "Sc", "Sc", "Sc", "Sc", "Te", "Te", "Te", "Sc", "Sc", "Sc", "Be", "Sc", "Te", "Te", "Te", "Be", "Be", "Be", "Te", "Te", "Te", "Be", "Be", "Be", "Te", "Te", "Te", "Be", "Be", "Be", "Te", "Te", "Te", "Be", "Be", "Be", "Te", "Te", "Te", "Be", "Be", "Be", "Te", "Te", "Te", "Be", "Be", "Be", "Te", "Te", "Te", "Be", "Be", "Be", "Te", "Te", "Te", "Sc", "Sc", "Sc", "Te", "Te", "Sc", "Sc", "Sc", "Sc", "Sc", "Sc", "Sc", "Sc", "Sc", "Sc", "Sc", "Sc", "Sc", "Sc", "Sc"], "cartesian_positions_angstrom": [[-3.233, 7.357, -14.587], [-0.723, 4.75, -14.613], [-1.665, 1.702, -14.535], [1.765, 2.345, -14.525], [-3.947, 4.041, -14.496], [-3.802, 2.055, -12.204], [-4.102, 5.954, -12.192], [0.048, 1.97, -12.156], [-1.895, 4.117, -11.506], [-5.985, 3.869, -11.496], [2.027, 3.993, -11.447], [-1.988, 5.993, -9.703], [0.014, 1.999, -9.264], [2.01, 4.003, -8.554], [-2.021, 3.975, -8.506], [-5.975, 4.012, -8.501], [0.023, 4.056, -7.078], [-4.018, 7.946, -7.073], [-3.997, 3.997, -7.033], [-3.998, 5.993, -5.646], [0.002, 1.999, -5.683], [-0.002, 6.006, -5.646], [-2.001, 2.001, -4.245], [-2.001, 6.004, -4.245], [2.001, 2.001, -4.245], [-2.001, 4.002, -2.83], [-6.004, 4.002, -2.83], [2.001, 4.002, -2.83], [0.0, 0.0, -1.415], [0.0, 4.002, -1.415], [-4.002, 4.002, -1.415], [0.0, 2.001, 0.0], [0.0, 6.004, 0.0], [-4.002, 6.004, 0.0], [-2.001, 6.004, 1.415], [2.001, 2.001, 1.415], [-2.001, 2.001, 1.415], [-6.004, 4.002, 2.83], [2.001, 4.002, 2.83], [-2.001, 4.002, 2.83], [0.0, 4.002, 4.245], [-4.002, 4.002, 4.245], [0.0, 0.0, 4.245], [-0.01, 6.01, 5.649], [-4.005, 6.001, 5.661], [-0.009, 1.997, 5.657], [-2.001, 6.0, 7.078], [-2.022, 2.001, 7.068], [1.996, 2.008, 7.077], [-1.97, 4.005, 8.465], [1.946, 3.997, 8.468], [-6.034, 4.005, 8.497], [-3.915, 3.976, 9.863], [3.856, 4.031, 9.907], [-0.011, 3.942, 9.959], [-3.955, 1.982, 11.242], [-4.082, 6.038, 11.369], [-0.12, 1.965, 11.481], [-6.016, 3.902, 11.705], [2.005, 2.601, 13.644], [-2.471, 2.033, 13.832], [-5.295, 3.882, 14.389], [-0.508, 4.082, 14.474], [0.573, 0.711, 16.381], [-4.215, 5.457, 16.584], [1.527, 3.967, 16.605], [-0.781, 6.176, 16.66], [-1.729, 3.053, 16.896], [-3.6, 3.701, 19.247], [-0.316, 4.495, 19.293], [1.997, 2.047, 19.153], [-2.786, 6.866, 19.101], [-1.13, 1.225, 19.272], [-0.926, 6.307, 21.785], [-1.754, 3.14, 21.791], [0.697, 0.707, 21.799], [-4.148, 5.54, 21.74], [1.501, 3.883, 21.806]]}}], "notes_on_the_results": {"notes": ["in cell 1 the two interfaces together are rich in the semiconductor's anions, as the search could choose among a face's endings and add atoms; a real contact with fewer to draw on could have another barrier", "in its cell the two crystals have mixed, so the interface isn't abrupt: the barrier there is that of the mixed layer found, and not of the contact's own crystal and face, and the interface energy includes the heat of that reaction, as far as this thin cell and short search let it go", "the search could add or remove atoms at the chemical potentials given, as if from a reservoir, and the interface energy includes what that gained; had the two crystals been their only source, with pure elements left over, the same cells would give −1.19 J/m², or less if those elements reacted in turn"]}, "run_times": ["structure search with the learned potential PET-MAD, 2 runs (78 to 145 atoms): 358 to 637 s each on 16 vCPUs (AMD EPYC).", "r²SCAN relaxation in our DFT code (78 atoms): 98 s on 16 vCPUs (Intel Xeon).", "r²SCAN single point in our DFT code (78 atoms): 301 s on 16 vCPUs (AMD EPYC)."]}